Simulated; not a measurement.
{"formula": "Ag3Mn(PO4)2", "space_group": "P-1", "property": "band gap and magnetic moments under pressure", "method": {"name": "r²SCAN+U (U = 1.7 eV on Mn), from cells of slightly less and more volume with the shape and atoms relaxed, at 0 K", "program": "dft", "known_error": "In our tests of r²SCAN on nine mostly stiff crystals without moments, the gap's dE/d ln V was on average 1.0 eV from the measured one and its dE/dP 7 meV per GPa, though a soft crystal's error per GPa can be many times that, and those tests say nothing of a magnet's slopes."}, "notes": ["The remaining notes are on the crystal's structure and ground state.", "In our tests on oxides, the gap in r²SCAN with a U missed measured ones by 0.5 eV on average, and was about as often too wide as too narrow.", "r²SCAN+U can choose the wrong magnetic order, or give one to a crystal that really has none."], "caution": "Some of these results are doubtful; see the notes after them.", "structure": {"cell": {"a": 4.773, "b": 5.228, "c": 7.63, "alpha": 83.41, "beta": 85.23, "gamma": 64.31}, "sites": [["Ag", "1a", 0, 0, 0], ["Ag", "2i", 0.3697, 0.3561, 0.1433], ["Mn", "1b", 0, 0, 0.5], ["P", "2i", 0.3537, 0.3035, 0.7011], ["O", "2i", 0.1884, 0.2274, 0.5684], ["O", "2i", 0.2189, 0.2726, 0.8909], ["O", "2i", 0.2935, 0.9079, 0.2976], ["O", "2i", 0.3183, 0.6111, 0.6642]], "relaxed_in": "r²SCAN+U (U = 1.7 eV on Mn)", "starting_structure": "a guess, made by putting other elements into another crystal's structure, and relaxing or resizing it with learned potentials"}, "values": {"gap_slope_with_pressure_meV_per_GPa": 7.9, "gap_slope_with_log_volume_eV": -0.73, "least_direct_gap_slope_with_log_volume_eV": -0.7, "log_moment_slope_with_log_volume": 0.16, "hydrostatic_bulk_modulus_GPa": 92.6}, "ground_state": {"method": "r²SCAN+U", "program": "dft", "energy_above_hull_meV_per_atom": 0, "band_gap_eV": 1.25, "magnetic_order": "antiferromagnetic"}, "notes_on_the_results": {"notes": ["With 2% less and more volume (steps of 0.02 in ln V), and the shape and atoms relaxed, in the same magnetic order, the pressure changes by +1.99 and −1.72 GPa, which is a bulk modulus of 92.6 GPa. Each 1% of volume changes a by 0.23%, b by 0.26% and c by 0.36%, and the angles too.", "The r²SCAN+U gap changes by +13 meV when squeezed and by −16 meV when stretched, so dE/d ln V is −0.73 eV and dE/dP is 7.9 meV per GPa.", "The least direct gap changes by +13 meV when squeezed and by −15 meV when stretched, so its dE/d ln V is −0.70 eV and its dE/dP is 7.5 meV per GPa.", "The integral of the spin density's size, which is 0.30 μB per atom, changes by −0.32% when squeezed and by +0.32% when stretched, so d ln m/d ln V is 0.16.", "A slope of under 1 eV in the volume is within the method's error, so even its sign is unsure."]}, "run_times": {"this_property": ["r²SCAN+U relaxation in a fixed cell, 11 runs (28 atoms, 112 k-points, spin-polarised): from 63 s (2 steps) to 2.4 min (5 steps) on 16 vCPUs (AMD EPYC), summing to 20 min.", "r²SCAN+U single point with band energies, 3 runs (28 atoms, 112 k-points, bands at 76 k-points, spin-polarised): 54 to 59 s each on 16 vCPUs (AMD EPYC), summing to 2.8 min.", "Together these used 6.2 vCPU-hours."]}}